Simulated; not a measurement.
{"formula": "AgAuP3", "space_group": "C2/m", "property": "Seebeck coefficient against doping and temperature", "of": {"carriers": "holes"}, "method": {"name": "Boltzmann equation at a constant relaxation time, on r²SCAN's bands with spin–orbit coupling", "program": "Our DFT code and BoltzTraP2 26.3.1", "known_error": "In our tests on 18 doped crystals with gaps under 1 eV in r²SCAN, it missed 76 measured coefficients by 24 μV/K in the median, and nine in ten by under 100."}, "notes": ["BoltzTraP2 interpolated the bands from 478 k-points that symmetry leaves distinct, and misses further points near the edges by about 2 meV.", "The undoped values hang on the gap, and the coefficient above all on the assumption that electrons and holes have the same relaxation time.", "Each mass is that of one parabolic band with as many holes and the same conductivity or Seebeck coefficient. Those are of the holes alone, and count the undoped crystal's own among them.", "The values without an axis are for grains of all orientations side by side. In so low a symmetry the axes are the conductivity's principal ones, which are found anew at each doping and temperature.", "While one sign of carrier conducts, the coefficient depends on how the relaxation time changes with energy, and not on its length. The second set of values has scattering in proportion to the density of states, which in doped crystals missed measurements by more, nearly always falling short, and sometimes had the wrong sign.", "Doping only moves the Fermi level in the static crystal's bands, which is crude at 10²¹ per cm³. Phonon drag and polarons are left out, and whether the crystal can be so doped or so heated isn't calculated."], "caution": "Some of these results are doubtful; see the notes after them.", "structure": {"cell": {"a": 5.829, "b": 14.81, "c": 4.727, "beta": 106.85}, "sites": [["Ag", "4e", 0.25, 0.25, 0], ["Au", "4h", 0, 0.1096, 0.5], ["P", "4i", 0.3171, 0, 0.0335], ["P", "8j", 0.1671, 0.3802, 0.681]], "relaxed_in": "r²SCAN", "starting_structure": "a calculated one, made by putting other elements into a structure from the Materials Project or the Crystallography Open Database and relaxing it with the learned potential PET-OMat"}, "values": {"net_doping_per_cm3": [1e+18, 1e+19, 1e+20, 1e+21], "seebeck_coefficient_microvolt_per_K": {"300 K": [328, 202, 67, 27], "600 K": [-49, 187, 131, 57], "900 K": [-75, 14, 174, 85]}, "seebeck_coefficient_with_scattering_by_density_of_states_microvolt_per_K": {"300 K": [262, 153, 24, 0], "600 K": [-116, 90, 60, -5], "900 K": [-120, -74, 72, -1]}, "seebeck_coefficient_by_axis_microvolt_per_K": {"best conducting": {"300 K": [343, 204, 71, 18], "600 K": [-152, 214, 133, 41], "900 K": [-161, -40, 175, 68]}, "second": {"300 K": [371, 198, 58, 52], "600 K": [40, 240, 111, 94], "900 K": [47, 38, 152, 125]}, "third": {"300 K": [157, 200, 74, 10], "600 K": [140, 13, 169, 33], "900 K": [39, 119, 206, 63]}}, "conductivity_over_relaxation_time_1e18_per_ohm_m_s": {"300 K": [0.079, 0.71, 6.1, 35], "600 K": [0.57, 0.8, 5.6, 33], "900 K": [1.8, 1.8, 5.1, 32]}, "conductivity_over_relaxation_time_by_axis_1e18_per_ohm_m_s": {"best conducting": {"300 K": [0.13, 1.1, 10, 53], "600 K": [0.98, 1.3, 9.6, 50], "900 K": [3.2, 2.8, 8.6, 47]}, "second": {"300 K": [0.08, 0.75, 5.9, 33], "600 K": [0.4, 0.72, 5.1, 32], "900 K": [1.3, 1.4, 4.3, 30]}, "third": {"300 K": [0.032, 0.23, 2.0, 18], "600 K": [0.34, 0.41, 2.1, 18], "900 K": [1.0, 1.2, 2.6, 18]}}, "undoped_seebeck_coefficient_microvolt_per_K": {"300 K": -129, "600 K": -90, "900 K": -84}, "undoped_seebeck_coefficient_with_scattering_by_density_of_states_microvolt_per_K": {"300 K": -179, "600 K": -142, "900 K": -123}, "undoped_seebeck_coefficient_by_axis_microvolt_per_K": {"best conducting": {"300 K": -285, "600 K": -195, "900 K": -170}, "second": {"300 K": 11, "600 K": 35, "900 K": 43}, "third": {"300 K": 237, "600 K": 102, "900 K": 28}}, "undoped_conductivity_over_relaxation_time_1e18_per_ohm_m_s": {"300 K": 0.039, "600 K": 0.59, "900 K": 1.9}, "undoped_conductivity_over_relaxation_time_by_axis_1e18_per_ohm_m_s": {"best conducting": {"300 K": 0.072, "600 K": 1.1, "900 K": 3.3}, "second": {"300 K": 0.026, "600 K": 0.4, "900 K": 1.3}, "third": {"300 K": 0.021, "600 K": 0.32, "900 K": 1.0}}, "undoped_carriers_of_each_sign_per_cm3": {"300 K": 1.9e+17, "600 K": 3.2e+18, "900 K": 1.1e+19}, "fermi_level_below_the_valence_band_top_eV": {"300 K": [-0.05, 0.02, 0.15, 0.45], "600 K": [-0.09, -0.03, 0.13, 0.44], "900 K": [-0.11, -0.08, 0.09, 0.41]}, "conductivity_mass_in_electron_masses": {"300 K": [0.39, 0.4, 0.46, 0.81], "600 K": [0.44, 0.44, 0.5, 0.85], "900 K": [0.51, 0.52, 0.57, 0.89]}, "seebeck_mass_in_electron_masses": {"300 K": [0.45, 0.45, 0.5, 0.91], "600 K": [0.49, 0.49, 0.55, 0.96], "900 K": [0.57, 0.57, 0.63, 1.0]}, "highest_power_factor_over_relaxation_time_1e10_W_per_m_K2_s": {"300 K": 3.2, "600 K": 11, "900 K": 23}, "doping_at_that_power_factor_per_cm3": {"300 K": 3e+19, "600 K": 6e+20, "900 K": 1e+21}, "seebeck_coefficient_at_that_power_factor_microvolt_per_K": {"300 K": 136, "600 K": 69, "900 K": 85}, "with_a_coefficient_of_at_least_100_microvolt_per_K": {"highest_power_factor_over_relaxation_time_1e10_W_per_m_K2_s": {"600 K": 10, "900 K": 23}, "doping_at_that_power_factor_per_cm3": {"600 K": 2e+20, "900 K": 6e+20}, "seebeck_coefficient_at_that_power_factor_microvolt_per_K": {"600 K": 101, "900 K": 101}}, "gap_of_these_bands_eV": 0.19}, "ground_state": {"method": "r²SCAN", "program": "our DFT code", "energy_above_hull_meV_per_atom": 7, "magnetic_order": "none"}, "repeats": [{"of": "Boltzmann transport at a constant relaxation time", "report": ["It rests on VASP's bands in r²SCAN, with spin–orbit coupling. Only the bands were repeated. Any amount by which they were moved apart is set by the first code's gaps, and is unchecked. The interpolation, the sums and what is assumed of the scattering are the same for both codes.", "The bands then have a gap of 0.22 eV.", "At the same dopings, the Seebeck coefficients in μV/K are 371, 202, 68 and 26 at 300 K; −34, 228, 133 and 54 at 600 K; −76, 41, 179 and 83 at 900 K.", "Undoped, the coefficient is −142 at 300 K; −97 at 600 K; −89 at 900 K.", "The doped conductivities over the relaxation time, in 10¹⁸/(Ω m s), are 0.074, 0.71, 6.1 and 36 at 300 K; 0.41, 0.73, 5.7 and 34 at 600 K; 1.5, 1.5, 5.2 and 32 at 900 K."], "run_times": {"this_calculation": ["BoltzTraP2, band interpolation and Boltzmann transport (10 atoms, 8 bands, 494 irreducible k-points): 30 s on 4 vCPUs (AMD EPYC).", "BoltzTraP2, band interpolation and search for valleys (10 atoms, 8 bands, 494 irreducible k-points): 25 s on 4 vCPUs (AMD EPYC)."]}}], "notes_on_the_results": {"notes": ["The undoped crystal's own electrons and holes change the coefficient by 10 μV/K or more up to 10¹⁸ per cm³ at 300 K, up to 10¹⁹ at 600 K and up to 10²⁰ at 900 K, and the second set's often at heavier doping and lower temperature too. Those values, of which some even have their sign reversed, hang on the gap, and on giving electrons and holes the same relaxation time. r²SCAN usually makes a gap too narrow. HSE06 gives these bands a gap of 0.56 eV.", "The bands have a gap of 0.19 eV, against a gap of 0.22 eV without spin–orbit coupling.", "Within 0.3 eV of their top, the valence bands have maxima at Γ (one valley).", "The highest power factor is sought among the dopings of 10¹⁷ to 10²¹ per cm³ that give the coefficient the carriers' own sign, and leave the Fermi level within 0.5 eV of the gap. At 900 K it is still rising at one of those limits. At 600 and 900 K its coefficient is under 100 μV/K in size, so the carriers' own conduction of heat would leave a poor thermoelectric.", "The remaining notes are on the crystal's structure and ground state.", "The crystal lies 7 meV per atom above another structure of this formula, one from our own calculations in space group C2/m too but with its atoms arranged differently.", "In r²SCAN, a gap as narrow as this crystal's is often half the real one, or less."]}, "run_times": {"this_property": ["Our DFT code, r²SCAN+SOC single point with band energies, 4 runs (10 atoms, 90 k-points): from 14 s (bands at 77 k-points) to 43 s (bands at 233 k-points) on 16 vCPUs (AMD EPYC), summing to 98 s.", "BoltzTraP2, band interpolation and Boltzmann transport (10 atoms, 4 bands, 478 irreducible k-points): 31 s on 4 vCPUs (AMD EPYC).", "BoltzTraP2, band interpolation and search for valleys (10 atoms, 4 bands, 478 irreducible k-points): 25 s on 4 vCPUs (AMD EPYC).", "Together these used 30 vCPU-minutes."]}}